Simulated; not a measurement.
{"formula": "LaBi2Sb", "space_group": "P4/mmm", "property": "optical response and colour of a metal", "method": {"name": "r²SCAN+rVV10", "program": "dft", "known_error": "In our tests on 21 metals, its reflectance near 633 nm missed the measured one by 4 percentage points in the median, but by 19 to 28 in copper, TiN and AuAl₂, and in an earlier test by 38 in VN."}, "notes": ["The spectrum is that of independent particles, without local fields or spin–orbit coupling. The free electrons' damping isn't calculated, but taken as 0.1 eV. The transitions between bands are smeared by 0.1 eV, and their lifetimes, which would smooth peaks and dips, are left out.", "A reflectance is a flat surface's at normal incidence, and the colour is that of its mirror reflection in daylight. They and ε are means over polarisations. The film is free-standing and has that mean ε, and the sunlight is AM1.5G. The sphere is far smaller than the wavelength, and a value for a range is a mean over photon energy.", "r²SCAN+rVV10 misplaces the f levels of La, so the transitions from or to them are unreliable.", "The lowest plasmon is taken as the first energy at which ε₁ rises through zero with an ε₂ under 2, or under 5 if that zero is sharp. The strongest peak of energy loss can lie far higher. Over 8 eV ε₁ often grazes zero, so the plasmon can be many eV wide, and another zero could have counted. Its energy hasn't been tested against measurement."], "structure": {"cell": {"a": 4.8, "c": 5.196}, "sites": [["La", "1a", 0, 0, 0], ["Bi", "2e", 0, 0.5, 0.5], ["Sb", "1c", 0.5, 0.5, 0]], "relaxed_in": "r²SCAN+rVV10", "starting_structure": "a calculated one from the Alexandria database"}, "values": {"unscreened_plasma_energy_of_free_electrons_eV": 6.81, "polarisation_of_plasmon_and_onset": "none, as they are those of the mean ε", "lowest_plasmon_eV": 14.14, "interband_onset_eV": null, "reflectance_percent": {"450 nm": 63, "550 nm": 68, "633 nm": 70, "650 nm": 70}, "permittivity_at_633_nm": {"ε1": -16, "ε2": 25}, "interband_ε2": {"0.5 eV": 31, "0.75 eV": 40, "1 eV": 39, "1.25 eV": 38, "1.5 eV": 35, "2 eV": 24, "3 eV": 15, "5 eV": 6.1}, "plasmonic_quality_−ε1/ε2_at_633_nm": 0.61, "colour_CIELAB": {"L*": 86, "a*": 1, "b*": 4, "C*": 4}, "sunlight_absorbed_by_an_opaque_piece_percent": 29, "daylight_through_a_10_nm_film_percent": 19, "width_of_hyperbolic_range_eV": 0.0, "absorption_of_a_small_sphere_in_water_um2_per_um3": {"400 to 700 nm": 13, "700 to 1350 nm": 3.5}, "mean_interband_ε2_from_800_to_2500_nm": 38}, "ground_state": {"method": "r²SCAN+rVV10", "program": "dft", "energy_above_hull_meV_per_atom": 105, "magnetic_order": "none"}, "notes_on_the_results": {"notes": ["With the transitions between bands, the lowest plasmon lies at 14.14 eV, where the mean ε₁ rises through zero and ε₂, with the free electrons' part, is 0.49.", "Up to 8 eV, the mean ε₂ of the transitions between bands has a local peak of 41 at 0.9 eV. It is already over 1 at 0.3 eV, the lowest energy that is looked at, so no onset is given. A clear window, in which it stays under 1 just above the plasmon, is looked for only where the plasmon lies under 5 eV.", "At 633 nm, depending on the polarisation, it reflects 68% across c and 75% along c, a contrast of 7 points.", "The absorption of a small sphere of it in water has no strong, clear peak between 0.5 and 5 eV, but rises to 87 μm² per μm³ by 5 eV. The sphere's plasmon needs ε₁ near −3.5 and a small ε₂."]}, "run_times": {"this_property": ["r²SCAN+rVV10 single point with independent-particle optics (4 atoms, 490 k-points, 245-point k-mesh for the optics, 74 bands, k·p interpolation between the k-points): 40 s on 4 vCPUs (AMD EPYC)."]}}